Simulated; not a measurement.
{"formula": "Ta2Nb5", "space_group": "R-3m", "property": "relaxed structure and formation energy", "method": {"name": "r²SCAN", "program": "dft", "known_error": "On alloys and other crystals with few anions or none in our tests, it missed measured formation enthalpies by 0.05 eV per atom and volumes by 1.5% on average. Its competing phases and elements may have used any of our builds. Put on one zero, their energies agreed within 0.13 meV per atom in nine of ten, but about one magnetic run in fifty ended in another state."}, "notes": ["A learned potential took the relaxation's first steps, and DFT finished it. No distortion of lower symmetry was looked for, except any that an order of spins or orbitals brings, so the crystal may be unstable against one.", "The values with spin–orbit coupling rest on a further run, with no atom moved. All the others leave it out.", "The hull is built from a list of measured and predicted phases of these elements, in the same method. Most of those were relaxed by a learned potential and then loosely by DFT, which in a few left the potential's cell as it was.", "In our tests the cohesive energies of 22 transition metals missed by 0.4 eV per atom on average, and a compound carries its elements' errors in proportion.", "The states at the Fermi level are averaged over about 0.1 eV.", "A label such as Nb1 counts that element's sites, in the structure's order.", "The formation energy is relative to bcc Ta and bcc Nb."], "values": {"formation_energy_eV_per_atom": 0.0, "energy_above_hull_meV_per_atom": 4, "cohesive_energy_eV_per_atom": 6.87, "band_gap_eV": 0.0, "states_at_fermi_level_per_eV_per_atom": 1.35, "unenhanced_sommerfeld_coefficient_mJ_per_K2_per_mol_of_atoms": 3.19, "density_g_per_cm3": 10.88, "volume_Å3_per_atom": 18.02, "magnetic_order": "none", "formation_energy_with_spin_orbit_eV_per_atom": -0.002, "band_gap_with_spin_orbit_eV": 0.0, "states_at_fermi_level_with_spin_orbit_per_eV_per_atom": 1.36, "dimensions_of_bonding": 3, "is_polar": false, "nearest_neighbours_Å": {"Nb–Nb": 2.84, "Ta–Nb": 2.85}, "neighbours": {"Ta": "11 Nb (5 at 2.85 to 2.86 and 6 at 3.29 to 3.30 Å) and 3 Ta at 2.86 Å", "Nb1": "2 Ta at 2.86 Å and 12 Nb (6 at 2.87 and 6 at 3.31 Å)", "Nb2": "4 Ta (1 at 2.85 and 3 at 3.29 Å) and 10 Nb (7 at 2.86 to 2.90 and 3 at 3.32 Å)", "Nb3": "8 Nb (5 at 2.84 to 2.90 and 3 at 3.31 Å) and 6 Ta (3 at 2.85 and 3 at 3.30 Å)"}, "lowest_mixture_of_other_formulas": [{"formula": "Ta3Nb13", "space_group": "Amm2", "share_of_atoms": 0.538, "formation_energy_eV_per_atom": -0.003, "structure_is_from": "Alexandria"}, {"formula": "Ta2Nb3", "space_group": "C2/m", "share_of_atoms": 0.462, "formation_energy_eV_per_atom": -0.005, "structure_is_by_analogy": true}], "energy_above_that_mixture_meV_per_atom": 4}, "structure": {"cell": {"a": 4.668, "c": 20.055}, "sites": [["Ta", "6c", 0, 0, 0.1426], ["Nb", "3a", 0, 0, 0], ["Nb", "6c", 0, 0, 0.2848], ["Nb", "6c", 0, 0, 0.4292]], "relaxed_in": "r²SCAN", "before_relaxation": {"source": "a calculated one from the Alexandria database", "space_group": "R-3m", "cell": {"a": 4.702, "c": 19.98}, "sites": [["Ta", "6c", 0, 0, 0.1427], ["Nb", "3a", 0, 0, 0], ["Nb", "6c", 0, 0, 0.2851], ["Nb", "6c", 0, 0, 0.4293]]}}, "notes_on_the_results": {"notes": ["Another structure of this formula, one built by analogy with a form of Ta₂Nb₃W₂, in space group C2/m, lies 1 meV per atom below the crystal, which counts as a tie, and has nearly the same volume.", "No lower state came from starting with parallel or opposed spins."]}, "run_times": {"relaxation_and_ground_state": ["The learned potential PET-MAD, first guess at the structure, which DFT may not use (7 atoms): 14 s on 4 vCPUs (AMD EPYC).", "r²SCAN single point, 20 runs (7 atoms): from 7 s (256 k-points, light settings) to 18 s (256 k-points, spin-polarised, light settings) on 4 vCPUs (AMD EPYC), summing to 4.3 min.", "r²SCAN relaxation (7 atoms, 320 k-points, 6 steps): 21 s on 4 vCPUs (AMD EPYC).", "r²SCAN relaxation (7 atoms, 864 k-points, 5 steps): 11 s on 16 vCPUs (AMD EPYC).", "r²SCAN single point with band energies (7 atoms, 392 k-points, bands at 168 k-points): 21 s on 4 vCPUs (AMD EPYC).", "r²SCAN single point with density of states (7 atoms, 196 k-points, 1,568-point k-mesh for the density of states): 11 s on 4 vCPUs (AMD EPYC).", "r²SCAN+SOC single point with density of states (7 atoms, 196 k-points, 1,568-point k-mesh for the density of states): 15 s on 16 vCPUs (AMD EPYC).", "Together these used 29 vCPU-minutes."]}}